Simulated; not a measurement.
{"formula": "Sr2MgMoO6", "space_group": "Fm-3m", "property": "refractive index and optical absorption", "method": {"name": "r²SCAN by independent particles, moved to HSE06's gap, without excitons, local fields, phonons or spin–orbit coupling", "program": "dft", "known_error": "In our tests on 54 crystals with direct gaps over 1.2 eV, it missed the refractive index measured below the gap by 3% on average, while Abbe numbers were about a quarter too high, and absorption near the edge was often only half the measured."}, "notes": ["The onsets share the error of HSE06's gap. In our tests on 25 oxides of early transition metals to which it gave 2 to 4 eV, HSE06 missed the measured gap, mostly an edge of absorption, by 0.4 eV on average, and was usually too wide.", "The remaining notes are on the crystal's structure and ground state.", "A measured crystal that otherwise matches it is reported with a distortion to a lower symmetry, which the calculated one lacks.", "The gap in r²SCAN is typically 20 to 30% too narrow, by our tests."], "structure": {"cell": {"a": 7.897}, "sites": [["Sr", "8c", 0.25, 0.25, 0.25], ["Mg", "4a", 0, 0, 0], ["Mo", "4b", 0.5, 0.5, 0.5], ["O", "24e", 0.2582, 0, 0]], "relaxed_in": "r²SCAN", "starting_structure": "a calculated one from the Materials Project"}, "values": {"refractive_index_at_long_wavelengths": 2.16, "electronic_permittivity": 4.67, "refractive_index_at_589_nm": 2.26, "abbe_number": 16, "onset_of_direct_absorption_at_1_per_μm_eV": 3.66, "onset_above_band_gap_eV": 0.26, "onset_of_direct_absorption_at_10_per_μm_eV": 4.12, "direct_absorption_at_589_nm_per_μm": 0, "efficiency_of_an_ideal_solar_cell_0.5_μm_thick_by_direct_absorption_percent": 0.7}, "measured": ["The measured optical gap is 2.7 eV, at room temperature, from the onset of optical absorption, for the crystal whose published structure has space group P-1 (quoted by Berger and Neaton, Physical Review B, 2012).", "A measured optical gap includes the effect of vibrations, which usually narrow it, by as much as 1 eV in the widest gaps. The exciton's binding lowers it too, and only some calculations include that. It can lie above a calculated one where the gap is indirect or forbidden, or where it is read from a Tauc plot, which depends on the kind of transition that is assumed."], "ground_state": {"method": "r²SCAN", "program": "dft", "energy_above_hull_meV_per_atom": 5, "magnetic_order": "none"}, "notes_on_the_results": {"notes": ["Every transition is moved up by 0.97 eV, which makes the least direct gap 3.48 eV, as in HSE06. The band gap in HSE06 is 3.40 eV, and without phonons nothing is absorbed between the two.", "The transition across r²SCAN's least direct gap, at X, is forbidden or nearly so: its Kane energy 2|p|²/m is under 0.01 eV. The first transition at that point whose mean Kane energy is 1 eV or more lies 0.77 eV higher.", "Up to 10 eV, the mean ε₂, smoothed by 0.1 eV, has a peak of 8.7 at 4.7 eV.", "The remaining notes are on the crystal's structure and ground state.", "The crystal lies 5 meV per atom above another structure of this formula, in space group I4/m."]}, "run_times": {"this_property": ["HSE06 single point (10 atoms, 4×4×4 k-mesh): 10 s on 16 vCPUs (AMD EPYC).", "r²SCAN single point with independent-particle optics (10 atoms, 5×5×5 k-mesh, 84 bands, k·p interpolation between the k-points): 22 s on 4 vCPUs (AMD EPYC).", "r²SCAN single point with independent-particle optics (10 atoms, 5×5×5 k-mesh, 1 k-point for the optics, 31 empty bands): 7 s on 4 vCPUs (AMD EPYC).", "Together these used 4.6 vCPU-minutes."]}}